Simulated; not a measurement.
{"formula": "PbTe0.629S0.371", "space_group": "Fm-3m", "property": "random alloy", "of": {"alloy": "PbTe1-xSx", "x": 0.371}, "method": {"name": "r²SCAN+rVV10 on a special quasirandom cell of 70 atoms, at 0 K and without the entropy of mixing; the gap is HSE06's without spin–orbit coupling, self-consistent on one k-point, plus what a dense mesh adds in the end members, and with degenerate band edges averaged", "program": "The DFT code, and icet 4.0 for the arrangement", "known_error": "In our tests on 56 compounds of Tl, Pb or Bi, HSE06 without spin–orbit coupling missed the measured gap by 0.5 eV on average, and was usually too wide; in 15 alloys, mostly of tetrahedral semiconductors, its bowing was 0.2 eV off on average."}, "notes": ["The distances are means over each shared site's 6 nearest atoms.", "Our list of phases has no other structure of this formula, so none was compared."], "structure": {"cell": {"a": 6.306}, "sites": [["Pb", "4a", 0, 0, 0], [{"Te": 0.629, "S": 0.371}, "4b", 0.5, 0.5, 0.5]], "relaxed_in": "r²SCAN+rVV10", "starting_structure": "one between the relaxed PbTe and PbS, both begun in the structure of PbTe, which is a measured one from the Crystallography Open Database"}, "values": {"band_gap_eV": 1.05, "band_gap_with_spin_orbit_eV": null, "gap_type": "direct", "valence_top_at": "L", "conduction_bottom_at": "L", "bowing_at_this_x_eV": -0.14, "end_members_gaps_in_this_structure_eV": {"PbTe": 1.15, "PbS": 0.8}, "mixing_energy_meV_per_atom": 33.3, "interaction_parameter_eV_per_shared_site": 0.286, "formation_energy_eV_per_atom": -0.523, "density_g_per_cm3": 7.93, "volume_Å3_per_atom": 31.34, "volume_above_vegards_law_percent": 0.9, "mean_nearest_neighbour_distances_Å": {"Pb–Te": 3.22, "Pb–S": 3.06}}, "ground_state": {"method": "r²SCAN+rVV10", "program": "dft", "energy_above_hull_meV_per_atom": 33}, "notes_on_the_results": {"notes": ["The gap with spin–orbit coupling has no value, since the coupling may have inverted r²SCAN+rVV10's bands, whose gap is 0.89 eV without it. Taken as it stands, the coupling's change of −0.55 eV would give 0.50 eV.", "The structure is the supercell's average, in PbTe's symmetry, and the atoms lie up to 0.36 Å from its sites. A learned potential took the relaxation's first steps, and DFT finished it.", "The formation energy is relative to fcc Pb, orthorhombic S₈ and trigonal Te."]}, "run_times": {"this_property": ["r²SCAN+rVV10 single point, 6 runs (2 atoms): from 3 s (6×6×6 k-mesh, spin-polarised) to 8 s (8×8×8 k-mesh) on 4 vCPUs, summing to 31 s.", "r²SCAN+rVV10 relaxation, 3 runs (2 atoms): from 7 s (9×9×9 k-mesh, 4 steps) to 14 s (7×7×7 k-mesh, 5 steps) on 4 vCPUs (Intel Xeon), summing to 31 s.", "r²SCAN+rVV10 relaxation (70 atoms, 2×2×2 k-mesh, 7 steps): 16 min on 16 vCPUs (AMD EPYC).", "r²SCAN+rVV10 single point with band energies, 6 runs (2 atoms): from 2 s (5×5×5 k-mesh, bands at 47 k-points) to 8 s (5×5×5 k-mesh, bands at 13 k-points) on 4 vCPUs, summing to 21 s.", "r²SCAN+rVV10 single point with band energies (70 atoms, 1 k-point, bands at 4 k-points): 3.4 min on 16 vCPUs (Intel Xeon).", "r²SCAN+rVV10+SOC single point with band energies, 4 runs (2 atoms): from 7 s (35 k-points, bands at 2 k-points) to 38 s (5×5×5 k-mesh, with a search for the band edges) on 4 vCPUs (Intel Xeon), summing to 72 s.", "r²SCAN+rVV10+SOC single point with band energies (70 atoms, 1 k-point, bands at 1 k-point): 29 min on 16 vCPUs (AMD EPYC).", "The learned potential PET-MAD, first guess at the structure, which DFT may not use (2 atoms): 9 s on 4 vCPUs (Intel Xeon).", "The learned potential PET-MAD, relaxations of the shaken end members, with the choice of their supercell (70 atoms): 23 s on 4 vCPUs (Intel Xeon).", "HSE06 single point with band energies, 4 runs (2 atoms, bands at 2 k-points): from 5 s to 11 s (both of those: 35 k-points) on 16 vCPUs, summing to 37 s.", "icet and the learned potential PET-MAD, search for a special quasirandom structure, and its relaxation to start DFT from (70 atoms): 31 s on 4 vCPUs (Intel Xeon).", "HSE06 single point with unfolded bands (70 atoms, 1 k-point, bands at 1 k-point): 14 min on 16 vCPUs (AMD EPYC).", "Together these used 17 vCPU-hours.", "Of these, the runs added for a random alloy's supercell used 17 vCPU-hours.", "Its runs, timed or not, include those on its pure end members."]}}